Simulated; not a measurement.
{"formula": "RbVBr5", "space_group": "Imm2", "property": "orbital make-up of the electronic states", "method": {"name": "r²SCAN+U+rVV10 (U = 1 eV on V), with Löwdin's projections of the states", "program": "our DFT code", "known_error": "In our tests on eleven compounds of Cr to Ni, VASP's U, which acts on other orbitals than our DFT code's, gave the d states 1 to 9 points more of the valence edge, in one made the lowest empty state another band's, and moved the d states' centre up by up to 0.4 eV and the anion's p down by up to 0.6 in the five where those were compared, while another choice of orbitals often changes a share by 10 to 60% of itself."}, "notes": ["Our DFT code projects the states on free atoms' orbitals, made orthogonal by Löwdin's method, and our own script averages over energy, so counts and shares are approximate.", "A shell's centre is the mean energy of the middle 80% of its filled states, over all its element's atoms, and its marks are the means around their 10% and 90% points. Its count includes its share of the bonds, so a formally empty shell has one too.", "Energies are from the valence-band top, and states are counted down to −17 eV. A shell may have gaps between its marks, so its centre is a mean and needn't be a level. Weight in a distant band can pull a mark far out, and the centre too.", "The U lowers the filled states of the shell that it acts on and raises the empty ones, so these figures depend on its size.", "The shares of the highest filled and the lowest empty state are means over any states that are degenerate with them. Those within 0.3 eV can differ, since a flatter band nearby can outweigh that state.", "The rest of the states lies in shells that aren't named, such as most elements' outer s, or in no orbital, as between the atoms. Most metals' empty p shells aren't projected on, so their neighbours' counts and shares take in part of that weight.", "These states are calculated without spin–orbit coupling, which would split Br 4p and Rb 4p.", "The remaining notes are on the crystal's structure and ground state.", "In our tests on five chlorides and bromides, the gap in r²SCAN with a U was up to 1.5 eV too narrow.", "r²SCAN+U+rVV10 can choose the wrong magnetic order, or give one to a crystal that really has none.", "A U can give moments to a compound with one d electron that really has none, as it does the metal SrVO₃, and VO₂, whose ions really pair."], "caution": "The crystal's structure or ground state is in some doubt; see the notes after the results.", "values": {"filled_shells": {"Rb 4p": {"electrons_per_atom": 6.0, "centre_eV": -9.88, "lower_mark_eV": -9.9, "upper_mark_eV": -9.8}, "V 3d": {"electrons_per_atom": 3.5, "centre_eV": -2.42, "lower_mark_eV": -4.4, "upper_mark_eV": -0.3}, "Br 4p": {"electrons_per_atom": 5.4, "centre_eV": -1.85, "lower_mark_eV": -3.3, "upper_mark_eV": -0.4}}, "shares_within_0.3_eV_of_the_valence_band_top_percent": {"Br 4p": 82, "V 3d": 17, "the rest": 1}, "shares_within_0.3_eV_of_the_conduction_band_bottom_percent": {"V 3d": 74, "Br 4p": 24, "the rest": 1}, "shares_of_the_highest_filled_state_percent": {"Br 4p": 51, "V 3d": 48, "the rest": 1}, "shares_of_the_lowest_empty_state_percent": {"V 3d": 78, "Br 4p": 21, "the rest": 1}, "other_spins_edge_below_the_valence_band_top_eV": 0.12, "other_spins_edge_above_the_conduction_band_bottom_eV": 0.85, "top_and_bottom_have_opposite_spins": false}, "structure": {"cell": {"a": 7.533, "b": 8.568, "c": 8.618}, "sites": [["Rb", "2a", 0, 0, 0], ["V", "2b", 0, 0.5, 0.3048], ["Br", "2b", 0, 0.5, 0.5839], ["Br", "4c", 0.239, 0, 0.6577], ["Br", "4d", 0, 0.2135, 0.3209]], "relaxed_in": "r²SCAN+U+rVV10 (U = 1 eV on V)", "starting_structure": "a calculated one from the Alexandria database"}, "ground_state": {"method": "r²SCAN+U+rVV10", "program": "our DFT code", "energy_above_hull_meV_per_atom": 156, "magnetic_order": "ferromagnetic", "kind_of_order_is_decided_in_this_method": false}, "notes_on_the_results": {"notes": ["The highest energy at which Rb 4p holds most of the states is −9.82 eV, and the next band begins 5.60 eV above that.", "The remaining notes are on the crystal's structure and ground state.", "The magnetic order is undecided, since the lowest states are too close to rank with confidence. The spins lie 7.1 Å or more apart and hardly couple, so they would be paramagnetic at all but the lowest temperatures.", "The gap depends on the order: in r²SCAN+U+rVV10 and on the same k-points, another state, with opposed spins and no net moment, has a gap that is 0.14 eV wider.", "The electrons with a U may settle in several states, and this is the lowest that a search found in this cell."]}, "run_times": {"this_property": ["Our DFT code, r²SCAN+U+rVV10 single point with density of states (7 atoms, 5×5×5 k-mesh, 10×10×10 k-mesh for the density of states, spin-polarised): 99 s on 16 vCPUs (Intel Xeon)."]}}